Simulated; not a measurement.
{"formula": "SrAs2O6", "space_group": "P-31m", "property": "point defect", "of": {"defect": "W on As's site"}, "method": {"name": "r²SCAN supercell at one k-point, searched from several starting structures in PBEsol, relaxed in VASP, given its energies by single points in our DFT code, corrected for its size, and set against HSE06's band edges", "program": "VASP 6.6.1 for the supercells' structures, with our DFT code for their energies, our DFT code for the band edges and the permittivity, and pydefect 0.10.1 for the correction", "known_error": "Twenty donors' levels were 0.15 eV from measured ones on average, but the seven deeper than 0.1 eV were 0.4 off and the worst 1.4; formation energies were 0.5 eV off for Schottky and Frenkel pairs, nearly all in halides, and a like calculation of neutral oxygen vacancies was 0.8 eV off. All those tests but the oxygen vacancies' had VASP's energies for the supercells, and not our DFT code's. The cells weren't relaxed again in our DFT code, which would usually change the energies only slightly. A capture's relaxation and emission peak are more sensitive to that."}, "notes": ["Charges from +1 to −1 were calculated, in a supercell of 72 atoms whose images lie 9.7 Å apart. There, at one mean-value k-point, away from Γ, VASP relaxed eight defect structures with PBEsol, and then, with r²SCAN, the best at each charge that the defect held. A relaxation stops, often at its first step in the second functional, once it is predicted to gain under 4 meV more in the first or 8 meV in the second, and that gain is counted. One that runs out of steps may have up to 50 meV left. The size correction (after Kumagai and Oba) uses a static permittivity of 6.9 to 11.0 by axis.", "Where W has a partly filled d or f shell, its levels are less sure, since r²SCAN misplaces such a shell.", "Each charge's spin was chosen at a k-point that splits degenerate levels, and in PBEsol unless another came close there, so a higher one may be the true one. Only the nearest neighbours are listed, so longer bonds may be left out. HSE06 often makes so wide a gap too narrow, by a few tenths of an eV or, in the widest, by over 2 eV, so levels may lie further from one edge or both than is given, and one just inside the true gap may be missed. The edges' error also passes into the formation energies of charged states, and of those with a shallow or localised carrier.", "Spin–orbit coupling is left out, though it is strong in the 5d shell of W, so any level or spin that involves that shell is less sure.", "The remaining notes are on the crystal's structure and ground state.", "The gap in r²SCAN is typically 20 to 30% too narrow, by our tests."], "caution": "Some of these results are doubtful; see the notes after them.", "values": {"host_band_gap_eV": 5.59, "stable_charges": [1, 0], "further_charges_may_be_stable": true, "transition_levels": [{"charges": "+1/0", "above_valence_band_eV": 3.71, "below_conduction_band_eV": 1.88}], "formation_energy_with_fermi_level_at_valence_band_top_eV": {"+1": -2.01, "0": 1.7}, "formation_energy_with_fermi_level_in_mid_gap_eV": 0.79, "growth_for_these_energies": {"favours_the_defect": "most", "chemical_potentials_from_elements_at_0_K_eV": {"W": -4.78, "As": -0.93}, "in_equilibrium_with": ["solid As₂O₃ from the Materials Project", "solid WO₃ from the Materials Project", "solid SrWO₄ from the Materials Project"]}, "unpaired_electrons": {"+1": 0, "0": 1}, "capture_of_a_carrier": {"charge_before": 0, "captures": "hole", "zero_phonon_line_eV": 3.71, "relaxation_energy_eV": null, "mean_phonon_energy_meV": null, "huang_rhys_factor": null, "classical_barrier_to_nonradiative_capture_eV": null, "emission_peak_if_radiative_eV": null, "emission_width_at_300_K_eV": null}}, "structure": {"cell": {"a": 4.871, "c": 5.461}, "sites": [["Sr", "1a", 0, 0, 0], ["As", "2d", "1/3", "2/3", 0.5], ["O", "6k", 0.3829, 0, 0.31]], "relaxed_in": "r²SCAN", "starting_structure": "a calculated one from the Materials Project"}, "ground_state": {"method": "r²SCAN", "program": "our DFT code", "energy_above_hull_meV_per_atom": 0, "magnetic_order": "none"}, "notes_on_the_results": {"notes": ["Aligned by the mean electrostatic potential, HSE06's valence-band top lies 0.84 eV below r²SCAN's, and its conduction-band bottom 0.38 eV above r²SCAN's, whose gap is 4.37 eV with the supercell's settings. Unless it is said below, a deep level stays put while those edges move, so its depth changes by that edge's shift.", "The formation energies and levels are from single points in our DFT code with r²SCAN, at the same k-point, on the structures that VASP relaxed: the perfect cell's and the defect's at charges of +1, 0 and −1. The elements' energies are our DFT code's too, as the chemical potentials are. The structures, the spins, the orbitals that decide which states count and the relaxation that follows a capture are VASP's. So are r²SCAN's own gap and band edges above, and the energy by which the perfect crystal traps a carrier, which therefore compares only roughly with the energies here.", "At a charge of +1, it has 6 O at 1.92 Å, where As had 6 O at 1.84 Å. At a charge of 0, with one unpaired electron and 83% of the atoms' spin on one W, it has 6 O at 1.96 Å, where As had 6 O at 1.84 Å. At a charge of −1, it has 6 O at 1.82 to 1.99 Å, where As had 6 O at 1.84 Å.", "At a charge of 0 the defect can capture a hole from the valence-band top, which frees 3.71 eV. The energy that the atoms then give to phonons is too sensitive to the small forces that were left on the initial structure, so it isn't given, and nor is what follows from it. Any error in HSE06's gap passes into these energies. Transitions within W's own d or f shells weren't calculated. The hole is taken from its band's edge, though by this method it first traps itself in this crystal, by 0.89 eV, which would lower the zero-phonon line by as much.", "At a charge of −1, but for the move of the conduction-band bottom to HSE06's, electrons are bound hardly more deeply than in the perfect crystal, if at all, and may lie on the host. So that charge isn't counted. Whether a charge more negative than 0 is stable isn't known, since that turns on an energy that this method can't give.", "These numbers aren't settled, and are only for information. With the Fermi level at the valence-band top, the formation energy came out at 6.96 eV at a charge of −1. Counted from the valence-band top, the runs put the level (0/−1) at 5.26 eV.", "O₂ is taken as no richer than at 1000 K and 1 bar, and all else is at 0 K. With the Fermi level less than 2.01 eV above the valence-band top its energy is below zero, so it would form until it had pushed the Fermi level back.", "Another form of this crystal is 1 meV per atom lower, so this one may be unstable to a distortion that this supercell can't hold."]}, "run_times": {"this_property": ["Our DFT code, r²SCAN single point (9 atoms, 96 k-points): 3 s on 4 vCPUs (AMD EPYC 9R45).", "Our DFT code, HSE06 single point with band energies (9 atoms, 4×4×4 k-mesh, bands at 5 k-points): 32 s on 16 vCPUs (Intel Xeon).", "Our DFT code, r²SCAN single point with band energies (9 atoms, 6×6×6 k-mesh, bands at 4 k-points): 6 s on 4 vCPUs (Intel Xeon).", "Our DFT code, r²SCAN DFPT Γ-point phonons, permittivity and Born charges with their ground state (9 atoms, 96 k-points, further k-points of its own for the field's response): 12 s on 16 vCPUs (AMD EPYC).", "pydefect, finite-size charge corrections, 9 runs: 2 to 3 s each on 4 vCPUs (Intel Xeon), summing to 20 s.", "Our DFT code, r²SCAN single point, 4 runs (72 atoms, 1 k-point): from 20 s (charged cell) to 44 s (spin-polarised) on 4 vCPUs (Intel Xeon), summing to 1.9 min.", "Its runs, timed or not, include those on the perfect crystal, and any on an element, but not those behind its hull of competing phases."]}}